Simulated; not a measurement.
{"formula": "Ba3CrO6", "space_group": "Cmc2_1", "property": "relaxed structure and formation energy", "method": {"name": "r²SCAN", "program": "dft", "known_error": "On oxides and halides in our tests, it missed measured formation enthalpies by 0.07 eV per atom and volumes by 1% on average. Its competing phases and elements may have used any of our builds. Put on one zero, their energies agreed within 0.13 meV per atom in nine of ten, but about one magnetic run in fifty ended in another state."}, "notes": ["A learned potential took the relaxation's first steps, and DFT finished it. No distortion of lower symmetry was looked for, except any that an order of spins or orbitals brings, so the crystal may be unstable against one.", "The hull is built from a list of measured and predicted phases of these elements, in the same method. Most of those were relaxed by a learned potential and then loosely by DFT, which in a few left the potential's cell as it was.", "In our tests the cohesive energies of 22 transition metals missed by 0.4 eV per atom on average, and a compound carries its elements' errors in proportion.", "A label such as Ba1 counts that element's sites, in the structure's order.", "The formation energy is relative to bcc Ba, antiferromagnetic bcc Cr and O₂ molecules.", "Our list of phases has no other structure of this formula, so none was compared."], "values": {"formation_energy_eV_per_atom": -2.636, "energy_above_hull_meV_per_atom": 18, "cohesive_energy_eV_per_atom": 5.3, "band_gap_eV": 0.94, "gap_is_direct": false, "least_direct_gap_eV": 0.95, "density_g_per_cm3": 4.61, "volume_Å3_per_atom": 20.19, "magnetic_order": "none", "dimensions_of_bonding": 3, "is_polar": true, "nearest_neighbours_Å": {"Cr–O": 1.64, "Ba–O": 2.4}, "neighbours": {"Ba1": "7 O (4 at 2.57 to 2.59 and 3 at 3.21 to 3.26 Å)", "Ba2": "7 O (2 at 2.40 to 2.42 and 5 at 2.78 to 3.17 Å, the nearest two 81° apart)", "Cr": "4 O (1 at 1.64, 2 at 1.65 and 1 at 1.66 Å) [CrO₄ tetrahedron]", "O1 and O3": "1 Cr at 1.64 to 1.65 Å and 3 Ba at 2.78 to 3.26 Å", "O2": "1 Cr at 1.66 Å and 4 Ba (2 at 3.02 and 2 at 3.17 Å)", "O4": "4 Ba at 2.40 to 2.59 Å"}, "shortest_distances_of_other_pairs_Å": {"Ba–Cr": 3.69, "Ba–Ba": 3.87}, "lowest_mixture_of_other_formulas": [{"formula": "BaCrO4", "space_group": "Pnma", "share_of_atoms": 0.6, "formation_energy_eV_per_atom": -2.583, "structure_is_from": "the Materials Project"}, {"formula": "BaO", "space_group": "Fm-3m", "share_of_atoms": 0.4, "formation_energy_eV_per_atom": -2.759, "structure_is_from": "the Materials Project"}], "energy_above_that_mixture_meV_per_atom": 18}, "structure": {"cell": {"a": 10.083, "b": 12.743, "c": 6.285}, "sites": [["Ba", "4a", 0, 0.0964, 0], ["Ba", "8b", 0.206, 0.4017, 0.0157], ["Cr", "4a", 0, 0.3142, 0.5646], ["O", "4a", 0, 0.3038, 0.3037], ["O", "4a", 0, 0.4385, 0.6426], ["O", "8b", 0.1315, 0.2579, 0.6694], ["O", "8b", 0.1624, 0.0046, 0.2599]], "relaxed_in": "r²SCAN", "before_relaxation": {"source": "a calculated one from the Alexandria database", "space_group": "Cmc2_1", "cell": {"a": 10.288, "b": 12.99, "c": 6.384}, "sites": [["Ba", "4a", 0, 0.0941, 0], ["Ba", "8b", 0.2085, 0.4011, 0.0156], ["Cr", "4a", 0, 0.315, 0.5594], ["O", "4a", 0, 0.3042, 0.2983], ["O", "4a", 0, 0.439, 0.6349], ["O", "8b", 0.1313, 0.2589, 0.6642], ["O", "8b", 0.1615, 0.0047, 0.2594]]}}, "notes_on_the_results": {"notes": ["Through its 7 O, Ba1 shares edges with 8 Ba and 1 Cr, and corners with 2 Ba and 1 Cr. Through its 7 O, Ba2 shares a face with 1 Ba, edges with 5 Ba and 1 Cr, and corners with 5 Ba and 3 Cr. Through its 4 O, Cr shares edges with 3 Ba, and corners with 7 Ba.", "No lower state came from starting with parallel spins.", "The band gap is indirect, from the zone-boundary point k = (0, 1, 0) to a point near k = (0, 0, 0.22). The least direct gap lies at Γ. Here k is in the reciprocal axes of the conventional cell.", "At its size, the gap in r²SCAN is typically 20 to 40% too narrow, by our tests, and can be under half the real one."]}, "run_times": {"relaxation_and_ground_state": ["The learned potential PET-OMat, first guess at the structure, which DFT may not use (20 atoms): 10 s on 4 vCPUs (AMD EPYC).", "r²SCAN single point, 4 runs (20 atoms): from 21 s (36 k-points, light settings) to 41 s (90 k-points) on 4 vCPUs (AMD EPYC), summing to 2.1 min.", "r²SCAN single point (20 atoms, 128 k-points): 18 s on 16 vCPUs (AMD EPYC).", "r²SCAN relaxation, 2 runs (20 atoms): 11 s (54 k-points, 2 steps) and 12 s (24 k-points, 6 steps) on 16 vCPUs (AMD EPYC).", "r²SCAN single point with band energies (20 atoms, 54 k-points, bands at 71 k-points): 24 s on 16 vCPUs (AMD EPYC).", "r²SCAN single point with band energies (20 atoms, 54 k-points, bands at 15 k-points): 34 s on 4 vCPUs (AMD EPYC).", "Together these used 29 vCPU-minutes."]}}